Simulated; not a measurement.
{"formula": "CsCe2Cl6", "space_group": "P-31m", "property": "magnetic ground state among collinear orders", "method": {"name": "r²SCAN+U (U = 1 eV on Ce)", "program": "dft", "known_error": "On oxides and halides of Ce and uranium we have tested it on only two measured magnets, which are too few to give its error."}, "notes": ["The moments are spins alone, and a site's is that within a sphere whose radius is about 0.4 of its atom's shortest bond.", "In our tests on UO₂, CeO₂ and CeF₃, the gap in r²SCAN+U was about 1 to 3 eV too narrow (against the measured gaps in Chen and Kaltsoyannis, J. Phys. Chem. C 126, 11426, 2022; Lukens et al., Chemical Science, 2023; and Itoh et al., Journal of Luminescence, 2009)."], "caution": "Some of these results are doubtful; see the notes after them.", "structure": {"cell": {"a": 7.549, "c": 7.362}, "sites": [["Cs", "1a", 0, 0, 0], ["Ce", "2d", "1/3", "2/3", 0.5], ["Cl", "6k", 0.3745, 0, 0.2846]], "relaxed_in": "r²SCAN+U (U = 1 eV on Ce)", "starting_structure": "a calculated one from the Alexandria database"}, "values": {"magnetic_order": "ferromagnetic", "kind_of_order_is_decided_in_this_method": false, "net_moment_μB_per_formula_unit": 3.0, "magnetisation_T": 0.096, "site_moments_μB": {"Ce": 1.38}, "list_of_orders": [{"order": "parallel spins", "energy_meV_per_magnetic_atom": 0}, {"order": "spins opposed in none of the Ce–Ce pairs at 4.35 Å, none at 4.41 Å and all at 7.34 Å", "energy_meV_per_magnetic_atom": 0.0}, {"order": "spins opposed in 1/4 of the Ce–Ce pairs at 4.35 Å, half at 4.41 Å and none at 7.34 Å", "energy_meV_per_magnetic_atom": 0.4}, {"order": "spins opposed in none of the Ce–Ce pairs at 4.35 Å, all at 4.41 Å and all at 7.34 Å", "energy_meV_per_magnetic_atom": 0.6}, {"order": "spins opposed in all of the Ce–Ce pairs at 4.35 Å, none at 4.41 Å and all at 7.34 Å", "energy_meV_per_magnetic_atom": 40}]}, "ground_state": {"method": "r²SCAN+U", "program": "dft", "energy_above_hull_meV_per_atom": 47}, "notes_on_the_results": {"notes": ["By their coarse meshes of k-points, the list's energies can be several meV off.", "The crystal lies 47 meV per atom above another structure of this formula, one built by analogy with a form of KCe₂Cl₆, in space group C2/c.", "The lowest calculated mixture of competing phases rests on the fitted energy of Ce, with which that metal's compounds are usually off by 0.1 eV for each of its atoms, and seldom by over 0.3. Alloys and other metal-rich compounds of Ce are left out in r²SCAN+U, and one of them might lower the mixture.", "The magnetic order is undecided, since an order that lay near or below parallel spins in rougher runs has no final run on this structure. The values are for the lowest that has one.", "This is the lowest state found from 14 collinear starts. The list's distances and energies, per Ce, are from rougher runs with fewer k-points, on the structure to which parallel spins first relaxed. With the two compared states relaxed and with the full k-points, the best other state (spins opposed in half of the pairs at 4.35 Å, none at 4.41 Å and none at 7.34 Å) lies 1.6 meV per Ce higher. The list leaves out further states, from +0.8 up.", "Parallel spins gain 5.5 meV per Ce by a distortion that changes the crystal's symmetry, to which an opposed order led. Much of that gain may come from another filling of the f orbitals, and not from the atoms' moves.", "A distortion to a lower symmetry strains the crystal by up to 0.4% and shifts atoms by up to 0.05 Å, which is averaged out in the structure that is given. Before that averaging, Ce has 6 Cl (2 at 2.84, 2 at 2.86 and 2 at 2.87 Å).", "Another order, which lay level with parallel spins in the rougher runs, has no final run on this state's structure. So their lead may be smaller.", "The electrons with a U may settle in several states, and this is the lowest that a search found in this cell. The orbitals with a U have less symmetry than the starting structure, and the atoms were free to follow. The moment on Ce is the spin alone, without the orbital moment, which opposes the spin and is usually larger. A run that starts from free atoms' orbitals, with high parallel spins, ends instead in a metal. That lies 15 meV per atom above the lowest state that a search of the orbitals finds, with both on a starting guess that a learned potential had relaxed and DFT hadn't."]}}